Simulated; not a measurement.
{"formula": "Mg3ZnSe4", "space_group": "P-43m", "property": "point defect", "of": {"defect": "interstitial H"}, "method": {"name": "HSE06 supercell at one k-point, with the atoms held where r²SCAN+rVV10 left them after a search in PBEsol, and corrected for its size", "program": "VASP 6.6.1, with our DFT code for the band gap and the permittivities, and pydefect 0.10.1 for the correction", "known_error": "Hydrogen's levels were 0.09 eV from measured ones on average in eight semiconductors, though in wide gaps it came out deep where a shallow state is also seen."}, "notes": ["Charges from +1 to −1 were calculated, in a supercell of 48 atoms whose images lie 10.1 Å apart. There, at one mean-value k-point, away from Γ, VASP relaxed ten defect structures with PBEsol, and then, with r²SCAN+rVV10, the best at each charge that the defect held. A relaxation stops, often at its first step in the second functional, once it is predicted to gain under 4 meV more in the first or 8 meV in the second, and that gain is counted. One that runs out of steps may have up to 50 meV left. The size correction (after Kumagai and Oba) uses a static permittivity of 7.3.", "Only its likeliest places were calculated, so a lower one may have been missed. Only the nearest neighbours are listed, so longer bonds may be left out.", "The remaining notes are on the crystal's structure and ground state.", "The gap in r²SCAN+rVV10 is typically 20 to 30% too narrow, by our tests."], "caution": "Some of these results are doubtful; see the notes after them.", "values": {"host_band_gap_eV": 3.25, "stable_charges": [1, -1], "transition_levels": [{"charges": "+1/-1", "above_valence_band_eV": 1.98, "below_conduction_band_eV": 1.27}]}, "structure": {"cell": {"a": 5.857}, "sites": [["Mg", "3c", 0, 0.5, 0.5], ["Zn", "1a", 0, 0, 0], ["Se", "4e", 0.2434, 0.2434, 0.2434]], "relaxed_in": "r²SCAN+rVV10", "starting_structure": "a calculated one from the Alexandria database"}, "ground_state": {"method": "r²SCAN+rVV10", "program": "our DFT code", "energy_above_hull_meV_per_atom": 31, "magnetic_order": "none"}, "notes_on_the_results": {"notes": ["VASP then ran HSE06 on four of the defect's structures and on the perfect cell, with the atoms held. Those are the states that were stable in r²SCAN or might become so, and the hybrid hasn't tested any other charge. The valence-band top is the perfect cell's highest level, moved by r²SCAN's step from its k-point to the true top, and the gap of 3.2 eV is HSE06's by our DFT code.", "As the Fermi level rises through the gap, the defect's charge goes from +1 to −1. (+1/−1) lies 1.98 eV above the valence-band top and 1.27 eV below the conduction-band bottom. It takes more than one electron at once (negative U), and there the charge 0 lies 0.72 eV higher.", "Counting from the valence-band top, the study from r²SCAN+rVV10's energies, in the same gap, has (+1/−1) at 1.88 eV.", "At a charge of +1, it has 1 Se at 1.48 Å, and one Zn atom has moved 0.7 Å away from it. At a charge of −1, it has 3 Mg at 1.98 Å.", "HSE06 often makes so wide a gap too narrow, by a few tenths of an eV or, in the widest, by over 2 eV, so levels may lie further from one edge or both than is given, and one just inside the true gap may be missed."]}, "run_times": {"this_property": ["Our DFT code, r²SCAN single point, 2 runs (8 atoms): 7 s (54 k-points) and 27 s (256 k-points) on 4 vCPUs.", "Our DFT code, r²SCAN single point with band energies, 3 runs (8 atoms): from 4 s (54 k-points, bands at 2 k-points) to 9 s (54 k-points, bands at 19 k-points) on 4 vCPUs, summing to 21 s.", "Our DFT code, HSE06 single point (8 atoms, 54 k-points): 9 s on 16 vCPUs (AMD EPYC).", "Our DFT code, r²SCAN DFPT Γ-point phonons, permittivity and Born charges with their ground state (8 atoms, 5×5×5 k-mesh, further k-points of its own for the field's response): 71 s on 4 vCPUs (Intel Xeon 6975P-C).", "pydefect, finite-size charge corrections, 17 runs: 2 to 3 s each on 4 vCPUs, summing to 35 s.", "Its runs, timed or not, include those on the perfect crystal, and the semilocal search for the defect's structures."]}}